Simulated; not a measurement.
{"subject": "Diffusion of one Zr adatom on diamond(111), with one H on each top C atom", "series": ["Adatoms on diamond(111), with one H on each top C atom, in which the adatom changes"], "substrate": "The cell has C₉₆H₃₂ and one adatom, in 10.06 × 10.06 Å at 120°, and is 22.3 Å high. The slab was cut from the bulk crystal, with 3 bilayers and an H-capped back. The lowest bilayer and its H are held. Its lattice constants are r²SCAN+rVV10's. The clean slab was relaxed in each semilocal method, also from one random shake, which found nothing lower by over 0.02 eV.", "method": {"r²SCAN+rVV10": "Plane-wave PAW in the DFT code, with a cutoff of 510 eV (the middle of a smooth one), 2 × 2 k-points centred on Γ, Gaussian smearing of 0.01 eV extrapolated to zero, and a dipole correction. Spin is collinear, with a free moment. Each site and saddle is converged to 0.03 eV/Å on DFT's own forces, and each saddle's DFT curvature along its path is negative or nearly zero, unless a doubt says otherwise. Forces had an SCF tolerance of 1e-6 eV an atom, which is looser than the default. Each energy had the default, and the program's search for lower electronic states.", "rev-vdW-DF2": "Converged in the same way in the same cell, with a cutoff of 510 eV. Its points began at r²SCAN+rVV10's, and it had no search of its own for other sites or paths.", "PBEsol": "Converged in the same way in the same cell, with a cutoff of 510 eV. Its points began at r²SCAN+rVV10's, and it had no search of its own for other sites or paths.", "HSE06+D3(BJ)": "Single points on r²SCAN+rVV10's structures, at 510 eV, with the search for lower electronic states. D3 has its published weights, under which its coefficients can jump along a path, so the barriers are HSE06's without it. Only each route's highest saddle was repeated.", "search": "The learned potential PET-MAD-S v1.6.0 and then PET-OMat-S v1.0.0, corrected to this case's 282 r²SCAN+rVV10 points, proposed the structures. From 6 unlike places it found 11 sites and traced 30 paths between sites. Exchange with the surface's atoms isn't covered. Every energy here is DFT's, but which sites a saddle joins, and the stability of each point in other directions, rest on that corrected potential. Routes that stop at a minimum beneath the surface weren't sought.", "left_out": "The energies have no zero-point or thermal part, and no spin–orbit coupling. The cell is neutral, and the surface has no defects but those named."}, "known_errors": ["Against 87 measured barriers on flat faces, mostly of metals, r²SCAN+rVV10's median error is 26% (0.08 eV), more often too high than too low, which misses our mark of 20%. Between cases that share an adatom or a substrate and differ by over 0.1 eV, it has the right order in 169 of 186 pairs, with a mean error of 47% of the mean difference. The measurements have errors too, and those of different laboratories sometimes differ severalfold. Only 9 of them aren't on metals (Ge(001), Si(001), TiO2(110), graphene), and there the median error is 31% (0.09 eV), or 26% in PBEsol.", "Against 26 measured adsorption energies of metal atoms, nearly all on metals, r²SCAN+rVV10's median error is 26% (0.53 eV; always guessing the measured median gives 15%), and it binds too strongly in 21. That misses our mark of 10%.", "A harder search from other starts, begun on another potential, was made for 19 random cases of this sort (4 slower ones, on the less symmetric faces above all, had not ended, and may do worse). It changed 1 of 18 barriers by over 0.03 eV (+0.12 eV), and 3 more had a value in only one of the searches. Rearranged structures are only met by chance, and it met one over 0.1 eV below the usual search's lowest in 4 of those cases. In one its lowest site was 0.1 eV (3%) lower.", "Thicker or wider slabs of this sort weren't tried with an adatom."], "meanings": "An adsorption energy is from the clean slab and the free atom, and is negative where the atom binds. A barrier for hopping is the highest saddle on the lowest route that was found from the adatom's lowest site to a copy of it, less that site's energy. A structure counts as rearranged, and not as a site, if an atom of the slab has left its place, or if the adatom lies over 2 Å below where it would touch the slab from above (by covalent radii). Hydrogen isn't counted in that height, and at a site the hydrogens may have turned, and one may have left its atom, by up to 4.2 Å.", "doubts": ["Some of these results are doubtful; see the notes after them."], "energies_eV": {"adsorption energy at the search's lowest site, which is only metastable": {"r²SCAN+rVV10": -0.386, "rev-vdW-DF2": -0.278, "HSE06+D3(BJ)": -0.657}, "adsorption energy in a structure with a surface bond to H opened": {"r²SCAN+rVV10": -1.278, "rev-vdW-DF2": -1.451, "PBEsol": -1.494}}, "not_found": ["PBEsol lacks a value where a point relaxed away to another place.", "r²SCAN+rVV10 has no barrier for hopping in the easiest direction, as its search ended with no route whose site and highest saddle it had both matched to converged ones."], "agreement_between_methods": ["The adsorption energy spans 0.379 eV among these 3 methods, or 86% of their mean size.", "The adsorption energy in a structure with a surface bond to H opened spans 0.216 eV among these 3 methods, or 15% of their mean size.", "They agree on the sign of each energy that more than one of them gives."], "sites_and_saddles_in_r²SCAN+rVV10": {"lowest site": {"nearest_neighbours_A": "1 H at 2.44, 1 H at 3.10, 1 H at 3.14, 1 H at 3.45, 1 C at 3.53", "height_over_the_clean_slab's_outermost_atom_A": 2.36, "most_displaced_atom_of_the_slab": "H, by 0.02 Å", "adatom's_Bader_charge_e": 0.09, "adatom's_Hirshfeld_moment_muB": 3.65, "cell's_moment_muB": 4.0, "highest_filled_and_lowest_empty_level_at_the_sampled_k_points_from_the_vacuum_eV": {"r²SCAN+rVV10": [-3.3, -1.99], "HSE06+D3(BJ)": [-3.63, -1.99]}, "atoms_around_the_adatom_A": "Zr 0.00 0.00 0.00; H -0.06 -0.59 -2.36; H 1.19 1.61 -2.36; H -1.31 1.61 -2.36; H 2.45 -0.56 -2.36; C -0.06 -0.56 -3.48; H -2.57 -0.56 -2.36; H 1.20 -2.74 -2.36; H -1.31 -2.74 -2.36; C 1.20 1.62 -3.47; C -1.32 1.62 -3.47; C 1.20 0.16 -3.96; C -1.32 0.16 -3.96"}, "structure with a surface bond to H opened": {"found": "Apart from the search, by a relaxation that began with the atom inside such a bond. Here one C–H bond has gone from 1.10 to 3.54 Å, with that H 1.88 Å from the adatom. Any other method relaxed this structure.", "nearest_neighbours_A": "1 H at 1.88, 1 C at 2.27", "height_over_the_clean_slab's_outermost_atom_A": 1.17, "most_displaced_atom_of_the_slab": "H, by 2.54 Å, with its neighbours 1 Zr at 1.88 Å", "adatom's_Hirshfeld_moment_muB": 1.7, "atoms_around_the_adatom_A": "Zr 0.00 0.00 0.00; H 0.44 1.46 1.11; C 0.13 0.37 -2.24; H -1.17 -1.85 -1.16; H 1.41 -1.83 -1.16; H -2.40 0.36 -1.16; H 2.66 0.36 -1.16; C 0.13 -1.08 -2.76; H -1.13 2.55 -1.17; H 1.38 2.55 -1.16; C -1.13 -1.81 -2.28; C -1.12 1.09 -2.75; C 1.39 -1.81 -2.28; C 1.38 1.09 -2.75; C -2.39 0.37 -2.28; C 2.65 0.37 -2.27; C -1.13 2.55 -2.27; C 1.39 2.54 -2.27; C -2.39 -1.09 -2.76; C 2.65 -1.08 -2.76; H 0.13 -3.99 -1.16"}}, "clean_surface": {"band_edges_on_a_Γ_centred_3x3_mesh_from_the_vacuum_eV": {"r²SCAN+rVV10": [-3.81, -0.71], "HSE06+D3(BJ)": [-4.24, -0.72]}, "the_same_at_the_k_points_of_the_adatom's_runs,_which_can_miss_the_edges": {"r²SCAN+rVV10": [-3.81, -0.7], "HSE06+D3(BJ)": [-4.24, -0.72]}}, "free_atom": {"moment_muB": {"r²SCAN+rVV10": 4.0, "rev-vdW-DF2": 2.0, "PBEsol": 4.0, "HSE06+D3(BJ)": 4.0}, "note": "Each is that method's lowest state, while the real atom has 2 unpaired electrons (by ASE's table)."}, "notes_on_the_results": {"doubts": ["The search's lowest site opens no bond of the surface's caps. A separate start, with the atom inside one of the surface's bonds to H, ended with one C–H bond open, 0.89 eV lower in r²SCAN+rVV10. So any barriers are those of a metastable adatom, and the barrier to that reaction wasn't calculated.", "The methods give the adatom unlike spins at its lowest site, with 3.7 μB in r²SCAN+rVV10, 1.9 μB in rev-vdW-DF2, 3.6 μB in PBEsol and 3.7 μB in HSE06+D3(BJ)."]}, "run_times": ["r²SCAN+rVV10 relaxation of a clean slab (128 atoms): 45 s on 16 vCPUs (AMD EPYC).", "search for sites and paths on the learned potential PET-MAD-S v1.6.0 (129 atoms): 198 s on 16 vCPUs (AMD EPYC).", "r²SCAN+rVV10 single points that steer the search in the DFT code, 7 runs (129 atoms): 12 to 39 s each on one H100.", "search for sites and paths on the learned potential PET-OMat-S v1.0.0, corrected to the DFT points so far, 9 runs (129 atoms): 544 to 23,716 s each on 16 vCPUs (AMD EPYC, Intel Xeon).", "r²SCAN+rVV10 points that settle a minimum, and its search for lower states, in the DFT code, 9 runs (129 atoms): 100 to 197 s each on one H100.", "r²SCAN+rVV10 points that settle a saddle, and its search for lower states, in the DFT code, 16 runs (129 atoms): 73 to 886 s each on one H100.", "r²SCAN+rVV10 single point of a clean slab, with the search for lower states, in the DFT code (128 atoms): 45 s on 16 vCPUs (AMD EPYC).", "r²SCAN+rVV10 states of a free atom in the DFT code (1 atoms): 112 s on 8 vCPUs (AMD EPYC).", "r²SCAN+rVV10 single point of a clean slab, for its band edges, in the DFT code (128 atoms): 9 s on one H200.", "rev-vdW-DF2 relaxation of a clean slab, 2 runs (128 atoms): 20 to 63 s each on 16 vCPUs (AMD EPYC).", "rev-vdW-DF2 points that settle a minimum, and its search for lower states, in the DFT code, 2 runs (129 atoms): 40 to 155 s each on one H100.", "PBEsol relaxation of a clean slab, 2 runs (128 atoms): 10 to 36 s each on 16 vCPUs (AMD EPYC).", "PBEsol points that settle a minimum, and its search for lower states, in the DFT code, 2 runs (129 atoms): 39 to 133 s each on one H100.", "rev-vdW-DF2 single point of a clean slab, with the search for lower states, in the DFT code (128 atoms): 54 s on 16 vCPUs (AMD EPYC).", "rev-vdW-DF2 states of a free atom in the DFT code (1 atoms): 83 s on 8 vCPUs (AMD EPYC).", "PBEsol single point of a clean slab, with the search for lower states, in the DFT code (128 atoms): 37 s on 16 vCPUs (AMD EPYC).", "PBEsol states of a free atom in the DFT code (1 atoms): 55 s on 8 vCPUs (AMD EPYC).", "HSE06+D3(BJ) single point of a clean slab, with the search for lower states, in the DFT code (128 atoms): 29 s on one H200.", "HSE06+D3(BJ) states of a free atom in the DFT code (1 atoms): 553 s on 8 vCPUs (Intel Xeon).", "HSE06+D3(BJ) single point of a clean slab, for its band edges, in the DFT code (128 atoms): 12 s on one H200.", "HSE06+D3(BJ) single points, with the search for lower states, in the DFT code (129 atoms): 110 s on one H100."]}